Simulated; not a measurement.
{"formula": "Pd15CuZn4", "space_group": "P4/mmm", "property": "optical response and colour of a metal", "method": {"name": "r²SCAN", "program": "dft", "known_error": "In our tests on 21 metals, its reflectance near 633 nm missed the measured one by 4 percentage points in the median, but by 19 to 28 in copper, TiN and AuAl₂, and in an earlier test by 38 in VN."}, "notes": ["The spectrum is that of independent particles, without local fields or spin–orbit coupling. The free electrons' damping isn't calculated, but taken as 0.1 eV. The transitions between bands are smeared by 0.1 eV, and their lifetimes, which would smooth peaks and dips, are left out.", "A reflectance is a flat surface's at normal incidence, and the colour is that of its mirror reflection in daylight. They and ε are means over polarisations. The film is free-standing and has that mean ε, and the sunlight is AM1.5G. The sphere is far smaller than the wavelength, and a value for a range is a mean over photon energy.", "The lowest plasmon is taken as the first energy at which ε₁ rises through zero with an ε₂ under 2, or under 5 if that zero is sharp."], "structure": {"cell": {"a": 3.863, "c": 19.344}, "sites": [["Pd", "1a", 0, 0, 0], ["Pd", "2e", 0, 0.5, 0.5], ["Pd", "2g", 0, 0, 0.1983], ["Pd", "2g", 0, 0, 0.3993], ["Pd", "4i", 0, 0.5, 0.0986], ["Pd", "4i", 0, 0.5, 0.2989], ["Cu", "1c", 0.5, 0.5, 0], ["Zn", "2h", 0.5, 0.5, 0.199], ["Zn", "2h", 0.5, 0.5, 0.3996]], "relaxed_in": "r²SCAN", "starting_structure": "a calculated one from the Alexandria database"}, "values": {"unscreened_plasma_energy_of_free_electrons_eV": 5.56, "least_unscreened_plasma_energy_over_polarisations_eV": 5.43, "polarisation_of_plasmon_and_onset": "none, as they are those of the mean ε", "lowest_plasmon_eV": null, "interband_onset_eV": null, "reflectance_percent": {"450 nm": 62, "550 nm": 62, "633 nm": 64, "650 nm": 65}, "permittivity_at_633_nm": {"ε1": -9.4, "ε2": 17}, "interband_ε2": {"0.5 eV": 99, "0.75 eV": 53, "1 eV": 26, "1.25 eV": 21, "1.5 eV": 19, "2 eV": 17, "3 eV": 9.1, "5 eV": 5.7}, "plasmonic_quality_−ε1/ε2_at_633_nm": 0.54, "colour_CIELAB": {"L*": 83, "a*": 0, "b*": 1, "C*": 1}, "sunlight_absorbed_by_an_opaque_piece_percent": 29, "daylight_through_a_10_nm_film_percent": 25, "width_of_hyperbolic_range_eV": 0.0, "absorption_of_a_small_sphere_in_water_um2_per_um3": {"400 to 700 nm": 18, "700 to 1350 nm": 4.3}, "mean_interband_ε2_from_800_to_2500_nm": 38}, "ground_state": {"method": "r²SCAN", "program": "dft", "energy_above_hull_meV_per_atom": 37, "magnetic_order": "none"}, "notes_on_the_results": {"notes": ["The free electrons' plasma energy is 5.56 eV (5.6 across c and 5.4 along c). The mean ε₁ first rises through zero at 7.22 eV, but with an ε₂ of 2.8 that is too damped to count as a plasmon. With such a loss a zero counts only if its width is under a fifth of its energy, and this one's width is more than that energy. The mean ε has no plasmon up to 24 eV.", "The mean ε₂ of the transitions between bands is already over 1 at 0.3 eV, the lowest energy that is looked at, so no onset is given.", "The absorption of a small sphere of it in water has no strong, clear peak between 0.5 and 5 eV, but rises to 93 μm² per μm³ by 5 eV. The sphere's plasmon needs ε₁ near −3.5 and a small ε₂."]}, "run_times": {"this_property": ["r²SCAN single point with independent-particle optics (20 atoms, 256 k-points, 128-point k-mesh for the optics, 336 bands, k·p interpolation between the k-points): 13 min on 4 vCPUs (Intel Xeon)."]}}